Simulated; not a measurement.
{"formula": "Ca3Th2UN6", "space_group": "C2/m", "property": "plasma frequency and Fermi velocity", "method": {"name": "r²SCAN", "program": "The DFT code and BoltzTraP2 26.3.1", "known_error": "In our tests on 28 metals, its plasma frequencies missed the measured ones by 13% in the median and were mostly too high, most of all in the magnets Fe and FeSn, at 1.7 and 2.6 times the measured."}, "notes": ["BoltzTraP2 interpolated the bands from 13642 irreducible k-points. The sums over the Fermi surface are at 300 K, without spin–orbit coupling, averaged over magnetic domains. The plasma frequency is Drude's, unscreened. All electrons are taken to have one mean free path λ, which isn't calculated. Correlations that make electrons heavier are left out.", "In reality an actinide's 5f bands are much changed by spin–orbit coupling and by correlation, which are left out, so these figures are only a rough guide wherever those bands reach the Fermi level.", "These are the figures of the magnetic order that is given, and can change much with that order.", "The remaining notes are on the crystal's structure and ground state.", "A partly filled 5f shell has several states in r²SCAN, and a calculation can end in one that is up to 0.1 eV per atom above the lowest, with another gap and another ranking of the magnetic orders. In our tests, r²SCAN's volumes for metals with moments on uranium ran from 4% too small to 7% too large. In our tests against measurement, r²SCAN bound U₂N₃ too strongly, by 0.12 to 0.15 eV per atom, though it had UN's formation energy right.", "r²SCAN can give a metal moments that are too large, or that the real one lacks, and can choose the wrong order."], "caution": "The crystal's structure or ground state is in some doubt; see the notes after the results.", "structure": {"cell": {"a": 6.236, "b": 10.816, "c": 6.092, "beta": 109.92}, "sites": [["Ca", "2a", 0, 0, 0], ["Ca", "4g", 0, 0.3377, 0], ["Th", "4h", 0, 0.167, 0.5], ["U", "2d", 0, 0.5, 0.5], ["N", "4i", 0.2593, 0, 0.7175], ["N", "8j", 0.2304, 0.3433, 0.7213]], "relaxed_in": "r²SCAN", "starting_structure": "a calculated one from the Alexandria database"}, "values": {"plasma_frequency_eV": 1.86, "rms_fermi_velocity_1e5_m_per_s": 2.58, "resistivity_times_mean_free_path_1e-16_ohm_m2": 39.7, "lowest_plasma_frequency_eV": 1.48, "highest_plasma_frequency_eV": 2.39, "resistivity_times_mean_free_path_along_best_axis_1e-16_ohm_m2": 26.4, "resistivity_times_mean_free_path_along_worst_axis_1e-16_ohm_m2": 54.2}, "ground_state": {"method": "r²SCAN", "program": "dft", "energy_above_hull_meV_per_atom": 37, "magnetic_order": "antiferromagnetic"}, "notes_on_the_results": {"notes": ["The plasma frequency is 2.39 eV normal to the ab plane, 1.58 along a and 1.48 along b, with a root mean square of 1.86. On their own k-mesh, these sums have 0.32 states per eV and atom at the Fermi level.", "The resistivity times λ is 26.4 × 10⁻¹⁶ Ω m² at 2° from the normal to the ab plane, 52.0 at 2° from a and 54.2 along b, with a harmonic mean of 39.7.", "The remaining notes are on the crystal's structure and ground state.", "The ground state's moments on uranium are the spins alone, without the orbital moments that spin–orbit coupling brings. The real moments on uranium, and their order, may be quite different, and in many such metals they vanish.", "The ground state's Fermi level lies about 0.5 eV above a gap of about 0.6 eV, with 2 electrons between them for every 24 atoms. DFT can miss strong correlation in the 5f bands of uranium, so the real states at the Fermi level may be quite different."]}, "run_times": {"this_property": ["r²SCAN single point with band energies, 51 runs (24 atoms, 256 k-points, spin-polarised): from 2.0 min to 5.9 min (both of those: bands at 546 k-points) on 16 vCPUs, summing to 3.5 h.", "BoltzTraP2, band interpolation and Boltzmann transport, 4 runs (24 atoms, 12 bands): from 5 s (114 irreducible k-points) to 20 s (2,246 irreducible k-points) on 4 vCPUs (AMD EPYC), summing to 37 s.", "BoltzTraP2, band interpolation and Boltzmann transport, 2 runs (24 atoms, 12 bands): 84 s (6,482 irreducible k-points) and 6.4 min (13,642 irreducible k-points) on 32 vCPUs.", "Together these used 60 vCPU-hours."]}}